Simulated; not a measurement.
{"formula": "Al2S3", "space_group": "Cc", "property": "Bader charges", "method": {"name": "r²SCAN, with Bader's analysis of the density", "program": "our DFT code", "known_error": "In our tests on over 100 crystals, our DFT code's and VASP's mean charges of an element differed by 0.01 e in the median, and by about 0.3 e at most, in perchlorates, where our DFT code's match a calculation with all the electrons."}, "notes": ["Sites are numbered by element in the order of the structure's list, and are given only where an element's atoms differ by 0.05 e or more.", "A Bader charge is not an oxidation state: in a salt it's usually smaller, and in an alloy it also counts how the atoms share the space.", "Our own script averages the atoms' charges, and gives any maximum of the density on a bond between two like atoms of a non-metal or metalloid to those atoms.", "The remaining notes are on the crystal's structure and ground state.", "The gap in r²SCAN is typically 20 to 30% too narrow, by our tests."], "caution": "The crystal's structure or ground state is in some doubt; see the notes after the results.", "values": {"mean_charges_e": {"Al": 2.34, "S": -1.56}, "charges_of_unlike_sites_e": {"S1": -1.51, "S2": -1.59, "S3": -1.59}, "mean_basin_volumes_Å3": {"Al": 5.3, "S": 32.8}}, "structure": {"cell": {"a": 6.414, "b": 11.27, "c": 6.36, "beta": 108.66}, "sites": [["Al", "4a", 0, 0.0843, 0], ["Al", "4a", 0.0318, 0.2529, 0.5029], ["S", "4a", 0.1423, 0.4095, 0.3679], ["S", "4a", 0.1431, 0.0799, 0.3798], ["S", "4a", 0.1518, 0.2458, 0.8834]], "relaxed_in": "r²SCAN", "starting_structure": "a calculated one from the Alexandria database"}, "ground_state": {"method": "r²SCAN", "program": "our DFT code", "energy_above_hull_meV_per_atom": 7, "magnetic_order": "none"}, "notes_on_the_results": {"notes": ["The remaining notes are on the crystal's structure and ground state.", "The crystal lies 7 meV per atom above another structure of this formula, one from the Materials Project in space group I4_1/amd."]}, "run_times": {"this_property": ["Our DFT code, r²SCAN single point with Bader charges (10 atoms, 192 k-points): 26 s on 4 vCPUs (AMD EPYC)."]}}